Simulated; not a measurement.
{"formula": "TiRhPdSn", "space_group": "I-4m2", "property": "electric field gradients and quadrupole couplings", "method": {"name": "r²SCAN", "program": "our DFT code", "known_error": "In our tests on 74 crystals, none a known magnet or with a U, 83 quadrupole couplings lay typically 10% from the measured ones, but small ones can be far off, and in four salts with nearly degenerate d orbitals Fe's Mössbauer splittings were mostly 1.6 to 3 times too large."}, "notes": ["The gradients are for atoms at rest. Vzz is the tensor's principal value of largest size. A coupling is the size of eQVzz/h, for the isotope's tabulated quadrupole moment Q (Stone, IAEA, INDC(NDS)-0833, 2021).", "Spin–orbit coupling is left out, which can move the gradients at and beside Sn. In our tests it moved some heavy elements' by next to nothing, and Bi's in Bi₂Se₃ by over half.", "The gradient at Pd is what is left of large parts that cancel. In our repeats of gradients over 0.3 × 10²¹ V/m² that passed our other checks, our DFT code's and VASP's sizes differed by over a quarter at 3 of 36 sites of Pd and 12 of 55 of Pt.", "The gradients are those of the magnetic state, whose order, uneven filling of the orbitals or slight distortion can give a site a gradient or an asymmetry that the structure's symmetry forbids. Where it makes a site's atoms differ, the largest is given. An NQR line leaves out the hyperfine field of that order, which would split it.", "The remaining notes are on the crystal's structure and ground state.", "r²SCAN can give a metal moments that are too large, or that the real one lacks, and can choose the wrong order."], "caution": "Some of these results are doubtful; see the notes after them.", "values": {"sites": {"Ti": {"Vzz_1e21_V_per_m2": 1.76, "asymmetry": 0.0, "Vzz_axis": "along c", "isotope": "49Ti", "quadrupole_coupling_size_MHz": 10.5, "highest_NQR_line_MHz": 2.25}, "Rh": {"Vzz_1e21_V_per_m2": -2.23, "asymmetry": 0.0}, "Pd": {"Vzz_1e21_V_per_m2": 1.99, "asymmetry": 0.0, "isotope": "105Pd", "quadrupole_coupling_size_MHz": 31.7, "highest_NQR_line_MHz": 9.52}, "Sn": {"Vzz_1e21_V_per_m2": 6.64, "asymmetry": 0.0}}}, "structure": {"cell": {"a": 4.141, "c": 7.454}, "sites": [["Ti", "2a", 0, 0, 0], ["Rh", "2c", 0, 0.5, 0.25], ["Pd", "2d", 0, 0.5, 0.75], ["Sn", "2b", 0, 0, 0.5]], "relaxed_in": "r²SCAN", "starting_structure": "a calculated one from the Alexandria database"}, "ground_state": {"method": "r²SCAN", "program": "our DFT code", "energy_above_hull_meV_per_atom": 46, "magnetic_order": "ferromagnetic"}, "notes_on_the_results": {"notes": ["At Rh, Pd and Sn, a coarser mesh of k-points may change the gradient by up to a quarter, or by 0.04 × 10²¹ V/m² where it is small."]}, "run_times": {"this_property": ["Our DFT code, r²SCAN single point with electric field gradients, 2 runs (4 atoms, spin-polarised): 41 s (6,400 k-points) and 1.7 min (16,000 k-points) on 16 vCPUs (AMD EPYC)."]}}